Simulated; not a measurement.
{"formula": "CsPbGaF6", "space_group": "P312", "property": "orbital make-up of the electronic states", "method": {"name": "r²SCAN, with Löwdin's projections of the states", "program": "our DFT code", "known_error": "In our tests on 61 crystals, our DFT code and VASP agreed within 0.05 eV on a centre and 1 point on a share nine times in ten, but another choice of orbitals often changes a share by 10 to 60% of itself, and typically moves a centre by 0.1 eV, or by 0.3 for an early metal's d and 0.7 for a metal's p."}, "notes": ["Our DFT code projects the states on free atoms' orbitals, made orthogonal by Löwdin's method, and our own script averages over energy, so counts and shares are approximate.", "A shell's centre is the mean energy of the middle 80% of its filled states, over all its element's atoms, and its marks are the means around their 10% and 90% points. Its count includes its share of the bonds, so a formally empty shell has one too.", "What a shell has below the lowest energy that is counted, as in the 2s bands of N, O and F, is left out, so its count can be short.", "Energies are from the valence-band top, and states are counted down to −12 eV, or −17 for Cs 5p, Pb 6s and Ga 4s. A shell may have gaps between its marks, so its centre is a mean and needn't be a level. Weight in a distant band can pull a mark far out, and the centre too.", "The shares of the highest filled and the lowest empty state are means over any states that are degenerate with them. Those within 0.3 eV can differ, since a flatter band nearby can outweigh that state.", "The rest of the states lies in shells that aren't named, such as most elements' outer s, or in no orbital, as between the atoms. Most metals' empty p shells aren't projected on, so their neighbours' counts and shares take in part of that weight.", "The empty d shell of Cs isn't projected on, so the other atoms' shares take in part of that weight.", "These states are calculated without spin–orbit coupling, which would split Cs 5p and Pb 6p.", "The remaining notes are on the crystal's structure and ground state.", "Without spin–orbit coupling, the gap in r²SCAN of a halide of Tl or Pb is typically about 10% too narrow.", "With spin–orbit coupling a gap in r²SCAN is usually too narrow, so it needn't be nearer the real one than the gap without."], "structure": {"cell": {"a": 6, "c": 6.091}, "sites": [["Cs", "1a", 0, 0, 0], ["Pb", "1d", "1/3", "2/3", 0.5], ["Ga", "1f", "2/3", "1/3", 0.5], ["F", "6l", 0.4136, 0.0659, 0.6789]], "relaxed_in": "r²SCAN", "starting_structure": "a calculated one from the Alexandria database"}, "values": {"filled_shells": {"Cs 5p": {"electrons_per_atom": 6.0, "centre_eV": -5.35, "lower_mark_eV": -5.6, "upper_mark_eV": -4.3}, "Pb 6s": {"electrons_per_atom": 1.9, "centre_eV": -4.27, "lower_mark_eV": -6.4, "upper_mark_eV": -0.1}, "Pb 6p": {"electrons_per_atom": 0.6, "centre_eV": -3.04, "lower_mark_eV": -4.0, "upper_mark_eV": -2.1}, "Ga 4s": {"electrons_per_atom": 0.4, "centre_eV": -5.56, "lower_mark_eV": -6.3, "upper_mark_eV": -5.0}, "Ga 4p": {"electrons_per_atom": 0.6, "centre_eV": -3.77, "lower_mark_eV": -4.5, "upper_mark_eV": -3.2}, "F 2p": {"electrons_per_atom": 5.6, "centre_eV": -2.39, "lower_mark_eV": -4.4, "upper_mark_eV": -1.4}}, "shares_within_0.3_eV_of_the_valence_band_top_percent": {"F 2p": 65, "Pb 6s": 31, "the rest": 2}, "shares_within_0.3_eV_of_the_conduction_band_bottom_percent": {"Pb 6p": 69, "F 2p": 8, "Ga 4p": 3, "the rest": 20}, "shares_of_the_highest_filled_state_percent": {"F 2p": 66, "Pb 6s": 32, "the rest": 1}, "shares_of_the_lowest_empty_state_percent": {"Pb 6p": 64, "F 2p": 8, "Ga 4p": 3, "the rest": 25}}, "ground_state": {"method": "r²SCAN", "program": "our DFT code", "energy_above_hull_meV_per_atom": 53, "magnetic_order": "none"}, "notes_on_the_results": {"notes": ["The highest energy at which Cs 5p holds most of the states is −4.98 eV, with no empty range between that and the next filled states."]}, "run_times": {"this_property": ["Our DFT code, r²SCAN single point with density of states (9 atoms, 100 k-points, 1,089-point k-mesh for the density of states): 19 s on 16 vCPUs (Intel Xeon)."]}}